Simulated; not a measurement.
{"formula": "SrVTeO6", "space_group": "P-31c", "property": "lattice thermal conductivity", "of": {"temperature_K": 600}, "method": {"name": "the phonons' Boltzmann equation with three-phonon, four-phonon and isotope scattering but none by spins, and wave-like tunnelling between branches, on forces from r²SCAN", "program": "The DFT code, phono3py 4.13 and FourPhonon 1.3, with our own scripts for the force constants", "known_error": "In our test of r²SCAN near 300 K on 7 crystals with such strongly damped phonons, it was typically a factor of 1.4 from the measured value, and mostly too low. None of those was a metal or a magnet, or held hydrogen."}, "notes": ["The crystal is taken as perfectly ordered, and any mixing of its elements on one kind of site, as in a solid solution, would usually lower the conductivity, and greatly if their masses differ widely.", "The conductivity is a mean over directions, for the perfect lattice as it is at 0 K, whether or not that survives to this temperature.", "The force constants were fitted to the forces in 40 randomly displaced supercells, with Born charges found by perturbation theory with PBEsol+U, on the crystal as relaxed in that, with a U of 2.4 eV on V.", "The strongest bonds set the cubic forces' share, which says little of a loosely held atom.", "The carriers' medians are weighted by the heat that each mode carries, and that of the free path needn't be the product of the other two. These medians follow whichever modes still carry the heat, so more scattering can raise them.", "Branches are counted from the lowest at each wavevector.", "The phonons' mesh has 405 wavevectors, and a listed mode's share of the heat is that of all its equivalent wavevectors together. The modes nearest Γ also stand for the longer waves that the mesh misses, so their shares, and those of the lowest frequencies, depend on the mesh.", "Tunnelling between branches is in the conductivity, and is left out of the shares of the heat and of the medians.", "The heat capacity and the diffusivity too are the vibrations' alone.", "Wavevectors q are in the reciprocal axes of the conventional cell.", "The values leave out spin–orbit coupling.", "The remaining notes are on the crystal's structure and ground state.", "r²SCAN can choose the wrong magnetic order, or give one to a crystal that really has none."], "caution": "Some of these results are doubtful; see the notes after them.", "structure": {"cell": {"a": 5.165, "c": 10.699}, "sites": [["Sr", "2b", 0, 0, 0], ["V", "2c", "1/3", "2/3", 0.25], ["Te", "2d", "2/3", "1/3", 0.25], ["O", "12i", 0.0004, 0.3881, 0.6487]], "relaxed_in": "r²SCAN", "starting_structure": "a calculated one from the Alexandria database"}, "values": {"conductivity_W_per_m_K": 2.0, "conductivity_by_axis_W_per_m_K": {"a": 2.3, "b": 2.3, "c": 1.4}, "isotopically_pure_conductivity_W_per_m_K": 2.0, "conductivity_in_100_nm_grains_W_per_m_K": 1.8, "conductivity_by_axis_within_one_100_nm_grain_W_per_m_K": {"a": 2.1, "b": 2.1, "c": 1.2}, "frequency_below_which_heat_is_carried_in_100_nm_grains_cm-1": {"50%": 67, "90%": 293}, "percent_of_heat_by_the_lowest_three_branches_in_100_nm_grains": 48, "lattice_thermal_diffusivity_mm2_per_s": 0.72, "isochoric_heat_capacity_MJ_per_m3_K": 2.78, "heat_carriers": {"median_free_path_nm": 8.5, "median_speed_km_per_s": 3.0, "median_lifetime_ps": 3.0, "percent_of_heat_capacity_that_carries_half_the_heat": 0.82}, "frequency_below_which_heat_is_carried_cm-1": {"50%": 62, "90%": 206}, "percent_of_heat_by_frequency_cm-1": {"0 to 50": 27, "50 to 100": 49, "100 to 150": 8, "150 to 200": 6, "200 to 250": 1, "250 to 300": 1, "300 to 350": 2, "350 to 400": 1, "400 to 450": 0, "over 450": 5}, "percent_of_heat_by_branch": {"1": 15, "2": 19, "3": 18, "4": 13, "5": 9, "6": 3, "7 to 54": 22}, "modes_that_carry_the_most_heat": [{"branch": 3, "at": "q = (1/9, 0, 0)", "equivalent_wavevectors": 6, "frequency_cm-1": 57, "speed_km_per_s": 6.6, "lifetime_ps": 5.8, "percent_of_heat": 8.5}, {"branch": 4, "at": "q = (1/9, 0, 1/5)", "equivalent_wavevectors": 12, "frequency_cm-1": 62, "speed_km_per_s": 5.8, "lifetime_ps": 4.2, "percent_of_heat": 7.5}, {"branch": 3, "at": "q = (0, 0, 1/5)", "equivalent_wavevectors": 2, "frequency_cm-1": 30, "speed_km_per_s": 4.7, "lifetime_ps": 30, "percent_of_heat": 5.5}, {"branch": 2, "at": "q = (1/9, 0, 1/5)", "equivalent_wavevectors": 12, "frequency_cm-1": 33, "speed_km_per_s": 3.5, "lifetime_ps": 6.8, "percent_of_heat": 4.5}, {"branch": 1, "at": "q = (1/9, 0, 1/5)", "equivalent_wavevectors": 12, "frequency_cm-1": 30, "speed_km_per_s": 3.2, "lifetime_ps": 7.4, "percent_of_heat": 4.2}, {"branch": 5, "at": "q = (1/9, 0, 2/5)", "equivalent_wavevectors": 12, "frequency_cm-1": 74, "speed_km_per_s": 4.8, "lifetime_ps": 3.0, "percent_of_heat": 3.0}, {"branch": 2, "at": "q = (1/9, 0, 0)", "equivalent_wavevectors": 6, "frequency_cm-1": 31, "speed_km_per_s": 3.7, "lifetime_ps": 5.5, "percent_of_heat": 2.5}, {"branch": 2, "at": "q = (1/9, 0, 2/5)", "equivalent_wavevectors": 12, "frequency_cm-1": 48, "speed_km_per_s": 3.0, "lifetime_ps": 5.1, "percent_of_heat": 1.9}], "heat_capacity_weighted_anharmonic_linewidth_percent_of_frequency": 7.3, "cubic_forces_at_classical_thermal_displacements_percent_of_harmonic": 21, "four_phonon_percent_of_heat_carrying_phonons_scattering": 8, "tunnelling_percent_of_conductivity": 27}, "ground_state": {"method": "r²SCAN", "program": "dft", "energy_above_hull_meV_per_atom": 22, "magnetic_order": "antiferromagnetic"}, "notes_on_the_results": {"notes": ["The forces are those of the antiferromagnetic state that was calculated, at 0 K. Its spins then have less symmetry than the crystal, so the fit averages the force constants over their domains, and misses the harmonic forces by 2.3%. Heat that the spins carry is left out, and so is their scattering of phonons. That scattering would lower the lattice's part, above all where the spins are disordered. In our test at 300 K, MnF₂, MnO and MnTe, and NiO and Fe₂O₃ with a U, came out at 0.7 to 1.4 times their measured conductivities, but Cr₂O₃ at 3.4 times.", "The conductivity would be 7% higher without four-phonon scattering, and unchanged in the relaxation-time approximation.", "Our own correction for the longest sound waves, which phono3py's mesh samples poorly, gives 10% of the conductivity.", "The grains' walls are taken to scatter every phonon. The conductivity in grains includes 0.54 W/(m K) of tunnelling, which was calculated again with the walls' scattering added to the modes' widths. The values by axis within one grain include tunnelling.", "Tunnelling isn't calculated again for the mean values without four-phonon scattering and with one isotope of each element, but is held at 0.54 W/(m K).", "By the fitted force constants, the lowest optical mode at Γ is 66 cm⁻¹, moving the atoms mostly perpendicular to c, with 48% of its kinetic energy on Te, 34% on O and 18% on V; and the lowest mode of the waves that double the cell, at A, is 42 cm⁻¹, moving the atoms mostly perpendicular to c, with 37% of its kinetic energy on Te, 28% on O, 20% on Sr and 15% on V. A mode can be low because its atoms are heavy, so these shares needn't show which atom is held most loosely.", "At 600 K its phonons are strongly damped. Heat then also shifts their frequencies, which is left out, and can change the value by a third or more.", "A separate calculation of its harmonic spectrum, by frozen waves, found no imaginary mode at its own wavevectors.", "The remaining notes are on the crystal's structure and ground state.", "Without a U, the gap in r²SCAN of a compound with moments on an open d shell can be several times too narrow."]}, "run_times": {"this_property": ["Drawing of randomly displaced supercells: 3 s on 4 vCPUs (AMD EPYC).", "r²SCAN single point, 44 runs (spin-polarised): from 54 s (108 atoms, 2×2×2 k-mesh) to 11 min (180 atoms, 9 k-points) on 16 vCPUs, summing to 93 min.", "PBEsol+U single point, 3 runs (36 atoms, spin-polarised): from 10 s (24 k-points) to 21 s (90 k-points) on 16 vCPUs, summing to 43 s.", "PBEsol+U search for the lowest filling of the orbitals (36 atoms, 6 k-points, spin-polarised, light settings): 3.7 min on 4 vCPUs (Intel Xeon).", "PBEsol+U relaxation (36 atoms, 24 k-points, spin-polarised, 6 steps): 15 s on 16 vCPUs (AMD EPYC).", "PBEsol+U single point with band energies, 2 runs (36 atoms, 90 k-points, spin-polarised): 28 s (bands at 33 k-points) and 59 s (bands at 55 k-points) on 16 vCPUs (AMD EPYC).", "PBEsol+U DFPT permittivity and Born charges with their ground state (36 atoms, 54 k-points, further k-points of its own for the field's response, spin-polarised): 2.5 min on 16 vCPUs (Intel Xeon).", "phono3py and FourPhonon, phonon Boltzmann transport with three-phonon scattering and randomly sampled four-phonon processes, after a fit of force constants to given forces (18 atoms, 405 three-phonon q-points): 4.2 min on 16 vCPUs (AMD EPYC).", "Together these used 28 vCPU-hours."]}}